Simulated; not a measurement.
{"formula": "Cu2ZnGeSe4", "space_group": "I-4", "property": "relaxed structure and ground state", "method": {"name": "r²SCAN", "program": "dft", "in_general": "The crystal is relaxed with density functional theory in a plane-wave PAW code, using r²SCAN, a meta-GGA functional, with spin. DFT starts from a learned potential's guess (PET-MAD or PET-OMat) where that lies near the starting structure, and from the starting structure too where the guess goes far. A few collinear magnetic orders are tried wherever a moment survives, and the relaxation keeps the starting symmetry unless such an order lowers it. All this is at 0 K, for perfectly ordered crystals, without zero-point energy, spin–orbit coupling, a Hubbard U or long-range dispersion forces."}, "structure": {"cell": {"a": 5.599, "c": 11.109}, "sites": [["Cu", "2a", 0, 0, 0], ["Cu", "2c", 0, 0.5, 0.25], ["Zn", "2b", 0, 0, 0.5], ["Ge", "2d", 0, 0.5, 0.75], ["Se", "8g", 0.2462, 0.2452, 0.1256]], "relaxed_in": "r²SCAN", "starting_structure": "a calculated one from the Open Quantum Materials Database", "before_relaxation": {"space_group": "I-4", "cell": {"a": 5.679, "c": 11.235}, "sites": [["Cu", "2a", 0, 0, 0], ["Cu", "2c", 0, 0.5, 0.25], ["Zn", "2b", 0, 0, 0.5], ["Ge", "2d", 0, 0.5, 0.75], ["Se", "8g", 0.2434, 0.2463, 0.1252]]}}, "values": {"volume_Å3_per_atom": 21.77, "density_g_per_cm3": 5.54, "formation_energy_eV_per_atom": -0.439, "cohesive_energy_eV_per_atom": 3.35, "band_gap_eV": 0.31, "least_direct_gap_eV": 0.31, "magnetic_order": "none"}, "notes_on_the_results": {"notes": ["Relaxed Cu₂ZnGeSe₄: space group I-4, 8 atoms in the primitive cell, 21.77 Å³ per atom, 5.54 g/cm³", "Neighbours: Cu1 has 4 Se at 2.39 Å [CuSe₄ tetrahedron]. Cu2 has 4 Se at 2.42 Å [CuSe₄ tetrahedron]. Zn has 4 Se at 2.45 Å [ZnSe₄ tetrahedron]. Ge has 4 Se at 2.41 Å [GeSe₄ tetrahedron]. Se has 2 Cu at 2.39 and 2.42 Å, 1 Ge at 2.41 Å and 1 Zn at 2.45 Å. The shortest Cu–Cu distance is 3.94 Å, Cu–Zn 3.94 Å, Cu–Ge 3.94 Å and Zn–Ge 3.94 Å.", "Formation energy: −0.439 eV per atom, from fcc Cu (space group Fm-3m), hcp Zn (space group P6_3/mmc), Ge (space group Fd-3m) and trigonal Se (space group P3_121).", "Magnetism: no moments survive from a start with parallel spins.", "Band gap (r²SCAN): 0.31 eV, direct, at Γ."]}, "run_times": {"this_calculation": ["The learned potential PET-MAD, first guess at the structure, which DFT may not use (8 atoms): 13 s on 4 vCPUs (AMD EPYC).", "r²SCAN single point, 5 runs (8 atoms): from 7 s (75 k-points, light settings) to 19 s (256 k-points) on 4 vCPUs (AMD EPYC), summing to 61 s.", "r²SCAN relaxation (8 atoms, 5×5×5 k-mesh, 5 steps): 16 s on 4 vCPUs (AMD EPYC).", "r²SCAN single point with band energies, 3 runs (8 atoms, 128 k-points): from 7 s (bands at 3 k-points) to 18 s (bands at 126 k-points) on 4 vCPUs (AMD EPYC), summing to 34 s.", "Together these used 8.3 vCPU-minutes."]}}